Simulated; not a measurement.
{"material": "β-In₀.₂₅Ga₁.₇₅O₃/β-Al₀.₂₅In₀.₂₅Ga₁.₅O₃ on β-Ga₂O₃(010)", "family": "junctions of β-Ga₂O₃'s alloys", "design": {"substrate": "beta-Ga2O3", "face": "010", "first": "beta-In0.25Ga1.75O3", "second": "beta-Al0.25In0.25Ga1.5O3"}, "junction": "β-In₀.₂₅Ga₁.₇₅O₃/β-Al₀.₂₅In₀.₂₅Ga₁.₅O₃ on β-Ga₂O₃(010)", "structure": "β-gallia", "substrate": "β-Ga₂O₃", "face": "(010)", "method": {"program": "dft", "version": "0.2.0 for most permittivities and relaxations of superlattices", "settings": "PAW at 520 eV. Each layer is relaxed in r²SCAN as a strained bulk crystal. Its band edges are those of a dielectric-dependent hybrid, which is PBE0 with its share of exact exchange set once to the inverse of the layer's electronic permittivity in r²SCAN. r²SCAN adds the shifts from a finer k-mesh and from spin–orbit coupling. The potentials at the atoms of an r²SCAN superlattice line up the two layers, whose middles are held while the interfaces relax, and the barriers are the mean of its two interfaces'."}, "check_against_measurements": {"summary": "The barrier for electrons was compared with 10 measured junctions of β-(Al,Ga)₂O₃ on β-Ga₂O₃ (Bhuiyan et al., 2020, 2021 and 2023; Wakabayashi et al., 2018), each a valence offset from photoemission plus measured gaps, with up to 52% Al, which was rounded to eighths. Its mean error was 0.07 eV in a value and 0.12 eV in a change between two junctions, but nine of the ten come from one laboratory and are uncertain by 0.15 to 0.2 eV, and four are on (100), which isn't offered here since its calculated value depends by up to 0.2 eV on where the alloy's cell is cut. The barrier for holes, on which the type of alignment rests, failed its check, and the face's effect, alloys with In or more Al, other substrates and the gaps are unchecked.", "properties": {"barrier for electrons": {"bar": "met", "least_change_taken_as_resolved": "0.2 eV"}}, "failed": {"barrier for holes": "an error in a change of 0.133 eV, against a bar of 0.06 and 0.125 for predicting no change"}}, "warnings": "An alloy is one small ordered cell, the interfaces are undoped, and the atoms don't vibrate. Whether a layer could be grown, or would relax its strain, separate or take another structure, is untested.", "definitions": "The barrier for electrons is the second layer's conduction edge less the first's, and that for holes is the first's valence edge less the second's. Of the four methods, the last is the result, and the only one that the check against measurements speaks of. The substrate only sets the lattice in the plane. Strain is positive under tension, against a lattice that in an alloy is interpolated linearly between calculated ones.", "barriers_from_the_first_layer_into_the_second_eV": {"r²SCAN": {"electrons": 0.2, "holes": -0.1}, "HSE06": {"electrons": 0.186, "holes": -0.101}, "dielectric-dependent hybrid": {"electrons": 0.217, "holes": -0.047}, "that hybrid with spin–orbit coupling": {"electrons": 0.217, "holes": -0.047}}, "calculated_alignment": "between straddling and staggered, as one barrier is under 0.1 eV", "layers": [{"material": "β-In₀.₂₅Ga₁.₇₅O₃", "is_an_ordered_model_of_an_alloy": true, "strains_along_the_cell_vectors_in_the_plane_percent": [-0.89, -1.46], "principal_strains_in_the_plane_percent": [-1.8, -0.75], "strain_along_the_growth_percent": 0.91, "mean_bonds_A": {"In–O": 2.131, "Ga–O": 2.003, "Ga–O in tetrahedra": 1.841}, "electronic_permittivity_r2scan": 3.8, "share_of_exact_exchange": 0.263, "orbitals_of_the_edges_r2scan": {"valence": {"O 2p": 0.984, "Ga 3d": 0.012}, "conduction": {"O 2s": 0.313, "O 2p": 0.016, "In 5s": 0.104, "Ga 4s": 0.558, "Ga 4p": 0.008}}, "gap_eV": {"r²SCAN": 2.866, "HSE06": 3.999, "dielectric-dependent hybrid": 4.845, "that hybrid with spin–orbit coupling": 4.846}, "structure_before_relaxing_A": {"symbols": ["O", "O", "O", "O", "O", "O", "O", "O", "O", "O", "O", "O", "In", "Ga", "Ga", "Ga", "Ga", "Ga", "Ga", "Ga"], "cell": [[5.809, 0.0, 0.0], [-2.925066, 11.899769, 0.0], [0.0, 0.0, 3.109887]], "positions": [[0.156354, 1.963462, 0.0], [2.764431, 2.05866, 0.0], [0.04208, 5.902285, 0.0], [2.841854, 5.997484, 0.0], [0.119503, 9.841109, 0.0], [2.72758, 9.936307, 0.0], [4.304387, 0.047599, 1.554943], [1.582036, 3.891225, 1.554943], [4.190113, 3.986423, 1.554943], [-1.306179, 7.913346, 1.554943], [1.301898, 8.008545, 1.554943], [-1.420453, 11.85217, 1.554943], [2.990452, 4.045922, 0.0], [-0.106518, 7.853848, 0.0], [1.356015, 1.903963, 1.554943], [1.527919, 9.995806, 1.554943], [4.354899, 1.070979, 0.0], [-1.470965, 10.82879, 0.0], [-0.008432, 4.878905, 1.554943], [2.892366, 7.020864, 1.554943]]}, "structure_after_relaxing_A": {"symbols": ["O", "O", "O", "O", "O", "O", "O", "O", "O", "O", "O", "O", "In", "Ga", "Ga", "Ga", "Ga", "Ga", "Ga", "Ga"], "cell": [[5.809, 0.0, 0.0], [-2.925066, 11.899769, 0.0], [0.0, 0.0, 3.114015]], "positions": [[0.124388, 1.845906, 0.0], [2.699925, 1.914198, 0.0], [0.081473, 5.960516, -0.0], [2.884806, 6.1848, -0.0], [0.124481, 9.860143, -0.0], [2.716073, 9.915965, 0.0], [4.298058, 0.012219, 1.557008], [1.491757, 3.828511, 1.557008], [4.354042, 3.953221, 1.557008], [-1.255547, 7.968567, 1.557008], [1.29488, 8.059449, 1.557008], [-1.4658, 11.780909, 1.557008], [2.986466, 4.070566, -0.0], [-0.081876, 7.893461, -0.0], [1.287049, 1.800405, 1.557008], [1.520232, 10.016515, 1.557008], [4.311477, 0.996902, 0.0], [-1.484358, 10.798468, 0.0], [0.034155, 4.96661, 1.557008], [2.917659, 7.170362, 1.557008]]}}, {"material": "β-Al₀.₂₅In₀.₂₅Ga₁.₅O₃", "is_an_ordered_model_of_an_alloy": true, "strains_along_the_cell_vectors_in_the_plane_percent": [-0.5, -1.02], "principal_strains_in_the_plane_percent": [-1.34, -0.37], "strain_along_the_growth_percent": 0.46, "mean_bonds_A": {"In–O": 2.131, "Ga–O": 2.003, "Al–O": 1.948, "Ga–O in tetrahedra": 1.842}, "electronic_permittivity_r2scan": 3.69, "share_of_exact_exchange": 0.271, "orbitals_of_the_edges_r2scan": {"valence": {"O 2p": 0.985, "Ga 3d": 0.011}, "conduction": {"O 2s": 0.306, "O 2p": 0.038, "In 5s": 0.12, "Ga 4s": 0.487, "Ga 4p": 0.011, "Al 3s": 0.038}}, "gap_eV": {"r²SCAN": 2.966, "HSE06": 4.083, "dielectric-dependent hybrid": 5.015, "that hybrid with spin–orbit coupling": 5.016}, "structure_before_relaxing_A": {"symbols": ["O", "O", "O", "O", "O", "O", "O", "O", "O", "O", "O", "O", "In", "Ga", "Ga", "Al", "Ga", "Ga", "Ga", "Ga"], "cell": [[5.809, 0.0, 0.0], [-2.925066, 11.899769, 0.0], [0.0, 0.0, 3.08582]], "positions": [[0.156354, 1.963462, 0.0], [2.764431, 2.05866, 0.0], [0.04208, 5.902285, 0.0], [2.841854, 5.997484, 0.0], [0.119503, 9.841109, 0.0], [2.72758, 9.936307, 0.0], [4.304387, 0.047599, 1.54291], [1.582036, 3.891225, 1.54291], [4.190113, 3.986423, 1.54291], [-1.306179, 7.913346, 1.54291], [1.301898, 8.008545, 1.54291], [-1.420453, 11.85217, 1.54291], [2.990452, 4.045922, 0.0], [-0.106518, 7.853848, 0.0], [1.356015, 1.903963, 1.54291], [1.527919, 9.995806, 1.54291], [4.354899, 1.070979, 0.0], [-1.470965, 10.82879, 0.0], [-0.008432, 4.878905, 1.54291], [2.892366, 7.020864, 1.54291]]}, "structure_after_relaxing_A": {"symbols": ["O", "O", "O", "O", "O", "O", "O", "O", "O", "O", "O", "O", "In", "Ga", "Ga", "Al", "Ga", "Ga", "Ga", "Ga"], "cell": [[5.809, 0.0, 0.0], [-2.925066, 11.899769, 0.0], [0.0, 0.0, 3.084163]], "positions": [[0.108369, 1.820526, 0.0], [2.705071, 1.898684, 0.0], [0.097661, 5.990014, 0.0], [2.887297, 6.192791, 0.0], [0.155158, 9.88106, 0.0], [2.656668, 9.942785, 0.0], [4.295977, -0.058725, 1.542082], [1.487696, 3.821811, 1.542082], [4.365185, 3.966412, 1.542082], [-1.253187, 8.006634, 1.542082], [1.317648, 8.125497, 1.542082], [-1.466552, 11.758752, 1.542082], [2.988538, 4.06399, 0.0], [-0.062183, 7.920304, 0.0], [1.283253, 1.776055, 1.542082], [1.506962, 10.015277, 1.542082], [4.30332, 0.946083, 0.0], [-1.503131, 10.758053, 0.0], [0.044103, 4.976214, 1.542082], [2.921489, 7.195474, 1.542082]]}}], "superlattice": {"thicknesses_A": {"β-Al₀.₂₅In₀.₂₅Ga₁.₅O₃": 10.8, "β-In₀.₂₅Ga₁.₇₅O₃": 10.9}, "atoms_held": [2, 5, 9, 12, 16, 19, 22, 25, 29, 32, 36, 39, 44, 47, 50, 53, 58, 61, 64, 67, 71, 74, 78, 81, 85, 88, 93, 96, 100, 103, 107, 110, 113, 116, 121, 124, 127, 130, 135, 138], "structure_before_relaxing_A": {"symbols": ["O", "O", "O", "O", "O", "O", "O", "O", "O", "O", "O", "O", "O", "O", "O", "O", "O", "O", "O", "O", "O", "O", "O", "O", "O", "O", "O", "O", "O", "O", "O", "O", "O", "O", "O", "O", "O", "O", "O", "O", "O", "O", "In", "In", "In", "In", "Ga", "Ga", "Ga", "Ga", "Ga", "Ga", "Al", "Al", "Al", "Al", "Ga", "Ga", "Ga", "Ga", "Ga", "Ga", "Ga", "Ga", "Ga", "Ga", "Ga", "Ga", "Ga", "Ga", "O", "O", "O", "O", "O", "O", "O", "O", "O", "O", "O", "O", "O", "O", "O", "O", "O", "O", "O", "O", "O", "O", "O", "O", "O", "O", "O", "O", "O", "O", "O", "O", "O", "O", "O", "O", "O", "O", "O", "O", "O", "O", "In", "In", "In", "Ga", "Ga", "Ga", "Ga", "Ga", "Ga", "Ga", "Ga", "Ga", "Ga", "Ga", "Ga", "Ga", "Ga", "Ga", "Ga", "Ga", "Ga", "Ga", "Ga", "Ga", "Ga", "Ga", "Ga", "Ga"], "cell": [[5.809, 0.0, 0.0], [-2.925066, 11.899769, 0.0], [0.0, 0.0, 21.693623]], "positions": [[0.108369, 1.820526, -0.0], [0.108369, 1.820526, 3.084163], [0.108369, 1.820526, 6.168326], [0.108369, 1.820526, 9.252489], [2.705071, 1.898684, 3.084163], [2.705071, 1.898684, 6.168326], [2.705071, 1.898684, 9.252489], [0.097661, 5.990014, -0.0], [0.097661, 5.990014, 3.084163], [0.097661, 5.990014, 6.168326], [0.097661, 5.990014, 9.252489], [2.887297, 6.192791, 3.084163], [2.887297, 6.192791, 6.168326], [2.887297, 6.192791, 9.252489], [0.155158, 9.88106, -0.0], [0.155158, 9.88106, 3.084163], [0.155158, 9.88106, 6.168326], [0.155158, 9.88106, 9.252489], [2.656668, 9.942785, 3.084163], [2.656668, 9.942785, 6.168326], [2.656668, 9.942785, 9.252489], [1.370911, 11.841044, 1.542082], [1.370911, 11.841044, 4.626245], [1.370911, 11.841044, 7.710408], [1.487696, 3.821811, 1.542082], [1.487696, 3.821811, 4.626245], [1.487696, 3.821811, 7.710408], [1.487696, 3.821811, 10.794571], [4.365185, 3.966412, 1.542082], [4.365185, 3.966412, 4.626245], [4.365185, 3.966412, 7.710408], [-1.253187, 8.006634, 1.542082], [-1.253187, 8.006634, 4.626245], [-1.253187, 8.006634, 7.710408], [-1.253187, 8.006634, 10.794571], [1.317648, 8.125497, 1.542082], [1.317648, 8.125497, 4.626245], [1.317648, 8.125497, 7.710408], [-1.466552, 11.758752, 1.542082], [-1.466552, 11.758752, 4.626245], [-1.466552, 11.758752, 7.710408], [-1.466552, 11.758752, 10.794571], [2.988538, 4.06399, -0.0], [2.988538, 4.06399, 3.084163], [2.988538, 4.06399, 6.168326], [2.988538, 4.06399, 9.252489], [-0.062183, 7.920304, 3.084163], [-0.062183, 7.920304, 6.168326], [-0.062183, 7.920304, 9.252489], [1.283253, 1.776055, 1.542082], [1.283253, 1.776055, 4.626245], [1.283253, 1.776055, 7.710408], [1.506962, 10.015277, 1.542082], [1.506962, 10.015277, 4.626245], [1.506962, 10.015277, 7.710408], [1.506962, 10.015277, 10.794571], [4.30332, 0.946083, -0.0], [4.30332, 0.946083, 3.084163], [4.30332, 0.946083, 6.168326], [4.30332, 0.946083, 9.252489], [-1.503131, 10.758053, 3.084163], [-1.503131, 10.758053, 6.168326], [-1.503131, 10.758053, 9.252489], [0.044103, 4.976214, 1.542082], [0.044103, 4.976214, 4.626245], [0.044103, 4.976214, 7.710408], [2.921489, 7.195474, 1.542082], [2.921489, 7.195474, 4.626245], [2.921489, 7.195474, 7.710408], [2.921489, 7.195474, 10.794571], [0.124388, 1.845906, 12.351578], [0.124388, 1.845906, 15.465593], [0.124388, 1.845906, 18.579608], [2.699925, 1.914198, 12.351578], [2.699925, 1.914198, 15.465593], [2.699925, 1.914198, 18.579608], [2.699925, 1.914198, -0.0], [0.081473, 5.960516, 12.351578], [0.081473, 5.960516, 15.465593], [0.081473, 5.960516, 18.579608], [2.884806, 6.1848, 12.351578], [2.884806, 6.1848, 15.465593], [2.884806, 6.1848, 18.579608], [2.884806, 6.1848, -0.0], [0.124481, 9.860143, 12.351578], [0.124481, 9.860143, 15.465593], [0.124481, 9.860143, 18.579608], [2.716073, 9.915965, 12.351578], [2.716073, 9.915965, 15.465593], [2.716073, 9.915965, 18.579608], [2.716073, 9.915965, -0.0], [4.298058, 0.012219, 10.794571], [4.298058, 0.012219, 13.908586], [4.298058, 0.012219, 17.022601], [4.298058, 0.012219, 20.136616], [1.491757, 3.828511, 13.908586], [1.491757, 3.828511, 17.022601], [1.491757, 3.828511, 20.136616], [4.354042, 3.953221, 10.794571], [4.354042, 3.953221, 13.908586], [4.354042, 3.953221, 17.022601], [4.354042, 3.953221, 20.136616], [-1.255547, 7.968567, 13.908586], [-1.255547, 7.968567, 17.022601], [-1.255547, 7.968567, 20.136616], [1.29488, 8.059449, 10.794571], [1.29488, 8.059449, 13.908586], [1.29488, 8.059449, 17.022601], [1.29488, 8.059449, 20.136616], [-1.4658, 11.780909, 13.908586], [-1.4658, 11.780909, 17.022601], [-1.4658, 11.780909, 20.136616], [2.986466, 4.070566, 12.351578], [2.986466, 4.070566, 15.465593], [2.986466, 4.070566, 18.579608], [-0.081876, 7.893461, 12.351578], [-0.081876, 7.893461, 15.465593], [-0.081876, 7.893461, 18.579608], [-0.081876, 7.893461, -0.0], [1.287049, 1.800405, 10.794571], [1.287049, 1.800405, 13.908586], [1.287049, 1.800405, 17.022601], [1.287049, 1.800405, 20.136616], [1.520232, 10.016515, 13.908586], [1.520232, 10.016515, 17.022601], [1.520232, 10.016515, 20.136616], [4.311477, 0.996902, 12.351578], [4.311477, 0.996902, 15.465593], [4.311477, 0.996902, 18.579608], [-1.484358, 10.798468, 12.351578], [-1.484358, 10.798468, 15.465593], [-1.484358, 10.798468, 18.579608], [-1.484358, 10.798468, -0.0], [0.034155, 4.96661, 10.794571], [0.034155, 4.96661, 13.908586], [0.034155, 4.96661, 17.022601], [0.034155, 4.96661, 20.136616], [2.917659, 7.170362, 13.908586], [2.917659, 7.170362, 17.022601], [2.917659, 7.170362, 20.136616]]}, "structure_after_relaxing_A": {"symbols": ["O", "O", "O", "O", "O", "O", "O", "O", "O", "O", "O", "O", "O", "O", "O", "O", "O", "O", "O", "O", "O", "O", "O", "O", "O", "O", "O", "O", "O", "O", "O", "O", "O", "O", "O", "O", "O", "O", "O", "O", "O", "O", "In", "In", "In", "In", "Ga", "Ga", "Ga", "Ga", "Ga", "Ga", "Al", "Al", "Al", "Al", "Ga", "Ga", "Ga", "Ga", "Ga", "Ga", "Ga", "Ga", "Ga", "Ga", "Ga", "Ga", "Ga", "Ga", "O", "O", "O", "O", "O", "O", "O", "O", "O", "O", "O", "O", "O", "O", "O", "O", "O", "O", "O", "O", "O", "O", "O", "O", "O", "O", "O", "O", "O", "O", "O", "O", "O", "O", "O", "O", "O", "O", "O", "O", "O", "O", "In", "In", "In", "Ga", "Ga", "Ga", "Ga", "Ga", "Ga", "Ga", "Ga", "Ga", "Ga", "Ga", "Ga", "Ga", "Ga", "Ga", "Ga", "Ga", "Ga", "Ga", "Ga", "Ga", "Ga", "Ga", "Ga", "Ga"], "cell": [[5.809, 0.0, 0.0], [-2.925066, 11.899769, 0.0], [0.0, 0.0, 21.693623]], "positions": [[0.114224, 1.83165, -0.006832], [0.107128, 1.824792, 3.083723], [0.108369, 1.820526, 6.168326], [0.106375, 1.823153, 9.25673], [2.705734, 1.903349, 3.084408], [2.705071, 1.898684, 6.168326], [2.704882, 1.902928, 9.256356], [0.090077, 5.976383, -0.013632], [0.096091, 5.98361, 3.080974], [0.097661, 5.990014, 6.168326], [0.097396, 5.981063, 9.260127], [2.884977, 6.192314, 3.083848], [2.887297, 6.192791, 6.168326], [2.880836, 6.190434, 9.258973], [0.138487, 9.869713, 0.042616], [0.152151, 9.880559, 3.083538], [0.155158, 9.88106, 6.168326], [0.14879, 9.879366, 9.258481], [2.654395, 9.947587, 3.089655], [2.656668, 9.942785, 6.168326], [2.652356, 9.951339, 9.25122], [1.370273, 11.847808, 1.53732], [1.370911, 11.841044, 4.626245], [1.367686, 11.842401, 7.713152], [1.487963, 3.825569, 1.537233], [1.487696, 3.821811, 4.626245], [1.488338, 3.821404, 7.713197], [1.48687, 3.823048, 10.805723], [4.359913, 3.963573, 1.532788], [4.365185, 3.966412, 4.626245], [4.362365, 3.969626, 7.71373], [-1.251914, 7.984667, 1.541755], [-1.253187, 8.006634, 4.626245], [-1.251572, 7.999251, 7.714691], [-1.251152, 7.976917, 10.802467], [1.314432, 8.118035, 1.546338], [1.317648, 8.125497, 4.626245], [1.317783, 8.126054, 7.714059], [-1.462611, 11.774842, 1.547019], [-1.466552, 11.758752, 4.626245], [-1.466914, 11.760126, 7.711435], [-1.464233, 11.775782, 10.796349], [2.986471, 4.067155, -0.013653], [2.989298, 4.066764, 3.081667], [2.988538, 4.06399, 6.168326], [2.98972, 4.064853, 9.260069], [-0.062699, 7.913355, 3.082414], [-0.062183, 7.920304, 6.168326], [-0.063943, 7.911976, 9.25959], [1.283146, 1.788756, 1.541816], [1.283253, 1.776055, 4.626245], [1.282339, 1.778754, 7.712852], [1.497243, 10.013732, 1.559664], [1.506962, 10.015277, 4.626245], [1.506211, 10.015654, 7.708329], [1.49736, 10.014207, 10.783764], [4.304993, 0.970176, 0.004943], [4.302668, 0.94876, 3.084611], [4.30332, 0.946083, 6.168326], [4.301677, 0.94696, 9.256976], [-1.505279, 10.762458, 3.082618], [-1.503131, 10.758053, 6.168326], [-1.506328, 10.766486, 9.25775], [0.039735, 4.973503, 1.535818], [0.044103, 4.976214, 4.626245], [0.044693, 4.975422, 7.71241], [2.916262, 7.191102, 1.536825], [2.921489, 7.195474, 4.626245], [2.920244, 7.191424, 7.714538], [2.915116, 7.188376, 10.807196], [0.115322, 1.830721, 12.353007], [0.124388, 1.845906, 15.465593], [0.124921, 1.840665, 18.579325], [2.700845, 1.906825, 12.353017], [2.699925, 1.914198, 15.465593], [2.698946, 1.912056, 18.580782], [2.700848, 1.907515, -0.006239], [0.091164, 5.973906, 12.358362], [0.081473, 5.960516, 15.465593], [0.084042, 5.967639, 18.575856], [2.880961, 6.188606, 12.354538], [2.884806, 6.1848, 15.465593], [2.886373, 6.185577, 18.578872], [2.884215, 6.188822, -0.008279], [0.13451, 9.868171, 12.304271], [0.124481, 9.860143, 15.465593], [0.12649, 9.860418, 18.579434], [2.682408, 9.934013, 12.291367], [2.716073, 9.915965, 15.465593], [2.716339, 9.912326, 18.58424], [2.684399, 9.931786, 0.056643], [4.293983, -0.051133, 10.807542], [4.294003, 0.006672, 13.912351], [4.298058, 0.012219, 17.022601], [4.293862, 0.005116, 20.130789], [1.489531, 3.824297, 13.90942], [1.491757, 3.828511, 17.022601], [1.487974, 3.825346, 20.132183], [4.358508, 3.962276, 10.811245], [4.354633, 3.9605, 13.911699], [4.354042, 3.953221, 17.022601], [4.356179, 3.962429, 20.127531], [-1.256812, 7.982262, 13.906454], [-1.255547, 7.968567, 17.022601], [-1.257733, 7.988982, 20.135696], [1.314538, 8.118578, 10.797753], [1.298241, 8.06819, 13.904793], [1.29488, 8.059449, 17.022601], [1.298116, 8.067794, 20.138629], [-1.473326, 11.766627, 13.900738], [-1.4658, 11.780909, 17.022601], [-1.471821, 11.765057, 20.141144], [2.985168, 4.067587, 12.358404], [2.986466, 4.070566, 15.465593], [2.984503, 4.069241, 18.57684], [-0.075271, 7.906979, 12.353485], [-0.081876, 7.893461, 15.465593], [-0.081058, 7.90132, 18.577992], [-0.074005, 7.907934, -0.007625], [1.281573, 1.789252, 10.800487], [1.283751, 1.790305, 13.904872], [1.287049, 1.800405, 17.022601], [1.283787, 1.788012, 20.13725], [1.529438, 10.01838, 13.892706], [1.520232, 10.016515, 17.022601], [1.530772, 10.017324, 20.153955], [4.305026, 0.970463, 12.341749], [4.311477, 0.996902, 15.465593], [4.310582, 0.99455, 18.579488], [-1.49612, 10.781082, 12.34138], [-1.484358, 10.798468, 15.465593], [-1.483667, 10.794164, 18.578015], [-1.494692, 10.777913, 0.00431], [0.038602, 4.973025, 10.806871], [0.037609, 4.968257, 13.908308], [0.034155, 4.96661, 17.022601], [0.03808, 4.971955, 20.130171], [2.920392, 7.171712, 13.910663], [2.917659, 7.170362, 17.022601], [2.921401, 7.174372, 20.131582]]}}, "run_times": ["r²SCAN relaxation of a strained layer in the DFT code (20 atoms): 55 s on 16 vCPUs (AMD EPYC).", "r²SCAN bands and permittivity of a strained layer in the DFT code (20 atoms): 321 s on 16 vCPUs (AMD EPYC).", "r²SCAN, HSE06, dielectric-dependent hybrid and spin–orbit levels of a strained layer in the DFT code (20 atoms): 89 s on 16 vCPUs (AMD EPYC).", "r²SCAN relaxation of a strained layer in the DFT code (20 atoms): 48 s on 16 vCPUs (AMD EPYC).", "r²SCAN bands and permittivity of a strained layer in the DFT code (20 atoms): 122 s on 16 vCPUs (AMD EPYC).", "r²SCAN, HSE06, dielectric-dependent hybrid and spin–orbit levels of a strained layer in the DFT code (20 atoms): 103 s on 16 vCPUs (AMD EPYC).", "r²SCAN relaxation of the superlattice (140 atoms): 106 s on 16 vCPUs (AMD EPYC)."]}